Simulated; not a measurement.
{"property": "capture of carriers at a defect's level", "host": "wurtzite AlN", "formula": "AlN", "space_group": "P6_3mc", "defect": "C on a site of N next to Ge on a site of Al", "symbol": "C_N–Ge_Al", "level": "(+1/0)", "series": ["Capture at the levels of C_N–Ge_Al in wurtzite AlN", "Capture at the (+1/0) level of C_N in wurtzite AlN, alone and with a neighbouring defect", "Capture at the (+1/0) level of Ge_Al in wurtzite AlN, alone and with a neighbouring defect"], "method": "Every value is calculated by DFT, and not measured, in our plane-wave PAW DFT code. Each is under its method's name: the screened hybrid HSE06; DD-r²SCAN, which is r²SCAN with a share of 1/ε∞ = 0.236 of unscreened exact exchange; the middle-range hybrid HISS; or plain r²SCAN, whose gap is too narrow. The cell has 160 sites, on r²SCAN's lattice, with one mean-value k-point and smooth cutoffs centred on 480 eV (HSE06 and HISS) and 510 eV (DD-r²SCAN and r²SCAN). Each charge's start came from a search of many sites, shapes and spins in r²SCAN and HSE06, on an earlier build. HSE06 relaxed those starts. To find two states that a downhill path joins, one charge's structure is then given the other charge and relaxed. Each method relaxed both states at those spins, and followed each along the line through the minima, with closed shells kept unpolarised. Lower electronic states were searched for at both minima's structures, and not at the other points. The points take a looser SCF tolerance than the default, which moved a test's energy by under 0.2 meV. Where the carrier leaves its orbital on the defect, the difference of the two curves is extended as a straight line. Levels have Kumagai and Oba's correction (Phys. Rev. B 89, 195205), and count from that method's own band edges. The ions beyond the cell are added, as a second vibration that a point charge displaces, to the relaxation energies, Huang–Rhys factors, light, barriers and cross-sections. Cross-sections follow Alkauskas, Yan and Van de Walle (Phys. Rev. B 90, 075202), on each method's anharmonic curves. All take HSE06's electron–phonon coupling with the bands within 26 meV of the edge, uncorrected for the cell's charge, and a point charge's Sommerfeld factor at HSE06's harmonic mean mass. That analysis is by our own code. There is no spin–orbit coupling, dispersion term, vibrational entropy or narrowing of the gap by vibrations.", "lab_check": {"result": "This kind missed most of the marks that were set before it was compared with measurements. Only its levels passed. The figures are HSE06's, mostly for Si, Ge and GaN, and no gate oxide or silicon nitride was checked.", "levels": "Passed in HSE06 and DD-r²SCAN, and missed in the other two. 55 of 57 were found, and missed by 0.13 eV on average (10% of the gap), and by up to 0.67. DD-r²SCAN's missed by 0.13, HISS's by 0.18 and r²SCAN's by 0.28. Differences within a host missed by 0.14 eV, which is 90% of their mean size, though those over 0.2 eV had the right sign in 93% of pairs. The only three in oxides (Ga₂O₃ and ZnO) were all about 0.4 eV too shallow (34 to 71% of their depth). HSE06's gaps of GaN and AlN are 8% too narrow, and the other hybrids' 5 to 16% too wide. Oxides' gaps may be further off.", "relaxation_energies": "Missed. 20 were too large by 0.17 eV on average (53% of the measured mean), as an offset and not a factor, and the other hybrids' were larger still. In GaN about 0.07 eV of that comes from how the measured ones are defined. Changes within a host were good to 28%, and those over 0.1 eV had the right sign in 96% of pairs. Ten phonon energies were 37% too low, largely as they leave out the ions beyond the cell.", "light": "Missed. All 16 energies were too low, by 0.45 eV on average (17%; DD-r²SCAN's missed by 12% and HISS's by 11%) and by up to 1.3 in ZnO, though changes over 0.2 eV within a host all had the right sign. Ten widths in GaN were within 11% on average, but their order was unreliable.", "cross_sections": "Missed badly. 30 of 44 got a value. The 16 that release under three times their relaxation energy were off by a median factor of 10, and by up to 10⁵. The other 14 were off by a median factor of about 6,000, and by up to 10¹⁰ or more, nearly all too low, as were all 7 at attractive centres.", "barriers": "Missed. The cross-sections' own had a value for only 11, which missed by 0.02 eV on average, or as much as their size. Of the 16 classical barriers on the curves, 8 were under 0.1 eV, and the rest were 0.12 to 2.3 eV. So a high barrier or a small cross-section here doesn't show that the real capture is slow."}, "known_error": "A random sample, of 69 levels of 25 defects, was repeated in HSE06 in a cell about twice as large, at one k-point. In gaps over 2 eV the levels moved by 0.3% of the gap on average, the relaxation energies by 1.5% of their mean and the barriers by 5% of theirs. In narrower gaps those were 1.3%, 7% and 27%, the last mostly in a few cases. Cross-sections typically moved under twofold, but at worst by over 10⁵ (in Ge). By the later, fuller set of those repeats, about one in nine distances between the minima, and one in seven Huang–Rhys factors, moved by 10% or more. Searching 26 crossings in all coordinates changed their barriers by about 20% of their mean, and lowered 5 by over 0.1 eV. In a small cell, VASP's HSE06 repeated 172 sums of the two relaxation energies to 0.3% of their mean in the wider gaps, and to 0.5% in the narrower. In one more it ended in another electronic state, and was 55% higher. A barrier that rests on an extended curve is rough. Searching 61 defects again, with three times the random moves, found a lower state at 7 of their 183 stable charges (4%).", "definitions": "Q is the mass-weighted distance along the straight line from the higher charge's minimum (x = 0) to the lower's (x = 1). A charge's relaxation energy is its energy at the other's structure above its own minimum. Its phonon energy is from the cell's curvature along Q about that minimum, and its Huang–Rhys factor counts the phonons in its relaxation. A barrier on the curves is the least classical energy at which the two states meet, with the carrier at its band's edge. Tunnelling or a crossing off the line can make a real activation energy far lower, and a repulsive centre's field adds to it. Marcus's is (released − λ)²/4λ, for the mean relaxation energy λ, where the two are within twofold. A capture is inverted if it releases more than the final charge's relaxation energy. Light's energies are vertical ones, between the level and that band's edge. They're given where they lie in the gap and both charges keep the carrier on the defect, and don't show that it glows. A width is at half height, for a Gaussian. It takes one vibration along the line for all those in the cell, and so is narrower than they would give wherever soft and stiff ones both take part. A cross-section is for direct capture by many phonons alone, into one final structure, and is the coefficient over √(3kT/m), with the density-of-states mass. It leaves out capture through excited or hydrogen-like states, other vibrations, Auger capture and light, so a real one can be far larger. The carrier is taken to be in its band, though many oxides trap holes by themselves. A host's atom between the sites, with an empty site beside it, has sometimes just swung aside by about 1 Å, with its bonds whole. A small v is a vacancy.", "band_gap_eV": {"HSE06": 5.59, "DD-r²SCAN": 6.65, "HISS": 6.62, "r²SCAN": 4.91}, "level_above_valence_band_eV": {"HSE06": 0.89, "DD-r²SCAN": 1.43, "HISS": 1.35, "r²SCAN": 0.45}, "distance_between_the_minima_u½Å": {"HSE06": 1.21, "DD-r²SCAN": 1.25, "HISS": 1.27, "r²SCAN": 1.14}, "longest_move_of_an_atom_Å": {"HSE06": 0.11, "DD-r²SCAN": 0.12, "HISS": 0.13, "r²SCAN": 0.1}, "part_of_each_relaxation_energy_from_ions_beyond_the_cell_eV": 0.2, "states": [{"charge": 1, "net_spin_μB": 1, "structure_in_HSE06": "One C lies on a 4-fold site of N, with 1 Ge at 1.89 Å and 3 Al at 1.97 to 2.10 Å. One Ge lies on a 4-fold site of Al, with 3 N at 1.88 Å and 1 C at 1.89 Å. Those two atoms are 1.89 Å apart.", "relaxation_is_a_rough_one_from_an_extended_curve_in": "r²SCAN", "relaxation_energy_eV": {"HSE06": 0.72, "DD-r²SCAN": 0.79, "HISS": 0.84, "r²SCAN": 0.63}, "phonon_energy_meV": {"HSE06": 54, "DD-r²SCAN": 55, "HISS": 56, "r²SCAN": 53}, "Huang_Rhys_factor": {"HSE06": 11.0, "DD-r²SCAN": 12.0, "HISS": 13.0, "r²SCAN": 9.9}}, {"charge": 0, "net_spin_μB": 0, "structure_in_HSE06": "One C lies on a 4-fold site of N, with 1 Ge at 1.85 Å and 3 Al at 1.92 to 1.94 Å. One Ge lies on a 4-fold site of Al, with 1 C at 1.85 Å and 3 N at 1.90 to 1.91 Å. Those two atoms are 1.85 Å apart.", "relaxation_energy_eV": {"HSE06": 0.81, "DD-r²SCAN": 0.88, "HISS": 0.93, "r²SCAN": 0.74}, "phonon_energy_meV": {"HSE06": 61, "DD-r²SCAN": 63, "HISS": 64, "r²SCAN": 61}, "Huang_Rhys_factor": {"HSE06": 12.0, "DD-r²SCAN": 13.0, "HISS": 13.0, "r²SCAN": 11.0}}], "electron_capture": {"reaction": "C_N–Ge_Al(+1) + e⁻ → C_N–Ge_Al(0)", "centre": "attractive", "energy_released_eV": {"HSE06": 4.7, "DD-r²SCAN": 5.22, "HISS": 5.27, "r²SCAN": 4.46}, "barrier_on_the_curves_eV": {"HSE06": "over 2.5", "DD-r²SCAN": "over 2.5", "HISS": "over 2.5", "r²SCAN": "over 2.5"}, "Marcus's_barrier_eV": {"HSE06": "over 2.5", "DD-r²SCAN": "over 2.5", "HISS": "over 2.5", "r²SCAN": "over 2.5"}, "emitted_light_eV": {"HSE06": 3.89, "DD-r²SCAN": 4.34, "HISS": 4.34, "r²SCAN": 3.72}, "its_width_at_0_K_eV": {"HSE06": 0.58, "DD-r²SCAN": 0.6, "HISS": 0.61, "r²SCAN": 0.56}, "absorbed_light_that_frees_the_carrier_eV": {"HSE06": 5.42, "DD-r²SCAN": 6.01, "HISS": 6.11}, "doubts_on_the_cross_section": "In HSE06 the capture releases over three times its relaxation energy, where one vibration gives far too little, and other routes usually take over. An attractive centre often captures much faster through its hydrogen-like states.", "direct_multiphonon_cross_section_at_300_K_cm²": {"HSE06": "under 1e-24", "DD-r²SCAN": "under 1e-24", "HISS": "under 1e-24", "r²SCAN": "under 1e-24"}, "in_HSE06": {"coupling_eV_per_u½Å": 0.013, "coupling_taken_at": "C_N–Ge_Al(0)", "Sommerfeld_factor_at_300_K": 11.0}}, "hole_capture": {"reaction": "C_N–Ge_Al(0) + h⁺ → C_N–Ge_Al(+1)", "centre": "neutral", "energy_released_eV": {"HSE06": 0.89, "DD-r²SCAN": 1.43, "HISS": 1.35, "r²SCAN": 0.45}, "barrier_rests_on_an_extended_curve_in": "HSE06, DD-r²SCAN, HISS and r²SCAN", "barrier_on_the_curves_eV": {"HSE06": 0.01, "HISS": 0.09, "r²SCAN": 0.01}, "Marcus's_barrier_eV": {"HSE06": 0.01, "DD-r²SCAN": 0.11, "HISS": 0.06, "r²SCAN": 0.02}, "emitted_light_eV": {"HSE06": 0.18, "DD-r²SCAN": 0.64, "HISS": 0.51}, "absorbed_light_that_frees_the_carrier_eV": {"HSE06": 1.7, "DD-r²SCAN": 2.31, "HISS": 2.28, "r²SCAN": 1.19}, "direct_multiphonon_cross_section_at_300_K_cm²": {"HSE06": 2.4e-14, "DD-r²SCAN": 2.4e-15, "HISS": 6.4e-15, "r²SCAN": 1.7e-14}, "its_range_among_the_hybrids_in_decades": 1.0, "in_HSE06": {"coupling_eV_per_u½Å": 0.082, "coupling_taken_at": "C_N–Ge_Al(+1)", "Sommerfeld_factor_at_300_K": 1.0, "coefficient_at_300_K_cm³_per_s": 2.2e-07, "cross_section_cm²": {"150 K": 3.3e-14, "450 K": 1.9e-14}, "its_activation_energy_near_300_K_eV": -0.01}}, "agreement_between_methods": {"the_level_lies": {"in the gap's lower half": "HSE06, DD-r²SCAN, HISS and r²SCAN"}, "the_lower_barrier_on_the_curves_is": {"the hole's": "HSE06, DD-r²SCAN, HISS and r²SCAN"}, "the_electron's_capture_is": {"inverted": "HSE06, DD-r²SCAN, HISS and r²SCAN"}, "the_hole's_capture_is": {"inverted": "HSE06, DD-r²SCAN and HISS", "not inverted": "r²SCAN"}, "range_of_λ_among_the_hybrids_as_percent_of_its_mean": 15}, "atoms_in_HSE06": {"orbital_that_takes_the_carrier": "By Löwdin's projections at x = 0.5 and one k-point, which can make like atoms differ, it has 52% on C1 (mostly p), 7% on Al3 (mostly p), 6% on N6 (mostly p), 6% on N4 (mostly p) and 5% on N5 (mostly p), and 4% on the half of the atoms that is furthest from the defect.", "bonds_and_near_distances_that_change_most_Å_from_+1_to_0": ["Al3–C1 2.097 → 1.940", "Al2–C1 1.975 → 1.921", "Al1–C1 1.974 → 1.922", "Al3–N8 1.857 → 1.901", "N7–Al3 1.858 → 1.901", "Al4–N6 1.931 → 1.888"], "columns": "atom | place at x = 0, in Å from the defect's middle | move to x = 1, in Å | moments at x = 0 and 1, in μB | Bader charges likewise", "nearest_atoms": ["C1 | 0.78 -0.45 -0.27 | 0.02 -0.01 -0.05 | 0.49 0.00 | -2.09 -2.58", "Ge1 | -0.78 0.45 0.27 | 0.06 -0.04 -0.02 | 0.03 0.00 | 1.98 1.94", "N1 | -2.31 -0.45 -0.34 | 0.00 0.00 0.00 | 0.00 0.00 | -2.22 -2.24", "N2 | -0.77 2.23 -0.34 | 0.00 -0.01 0.00 | 0.00 0.00 | -2.22 -2.24", "N3 | -0.77 0.45 2.16 | 0.00 0.00 0.00 | 0.02 0.00 | -2.21 -2.25", "Al1 | 0.80 -2.36 0.24 | 0.01 0.07 0.03 | 0.04 0.00 | 2.46 2.46", "Al2 | 2.44 0.49 0.23 | -0.05 -0.05 0.03 | 0.04 0.00 | 2.46 2.46", "Al3 | 0.85 -0.49 -2.37 | -0.04 0.02 0.10 | 0.09 0.00 | 2.46 2.46", "N4 | 2.37 0.43 2.14 | 0.02 0.01 0.04 | 0.05 0.00 | -2.45 -2.49", "N5 | 0.81 -2.27 2.14 | 0.00 -0.02 0.04 | 0.05 0.00 | -2.45 -2.49", "N6 | -0.73 0.42 -2.82 | -0.03 0.01 -0.05 | 0.06 0.00 | -2.45 -2.48", "N7 | 0.82 -2.28 -2.84 | 0.00 0.01 -0.02 | 0.03 0.00 | -2.47 -2.48", "N8 | 2.39 0.44 -2.84 | -0.01 0.00 -0.02 | 0.02 0.00 | -2.47 -2.48", "Al4 | -0.74 0.43 -4.75 | 0.00 0.00 0.00 | 0.01 0.00 | 2.48 2.48"]}, "curves_in_HSE06": {"columns": "x | Q in u½Å | the cell's energy in eV above its own minimum, of C_N–Ge_Al(+1) | of C_N–Ge_Al(0). Brackets mark a point that the curve leaves out, as one charge's electrons are changing their state there or before it, and a dash one that wasn't obtained.", "points": ["-2.35 | -2.84 | 2.588 | 5.931", "-1.70 | -2.05 | 1.391 | 4.018", "-1.10 | -1.33 | 0.593 | 2.518", "-0.52 | -0.63 | 0.137 | 1.374", "0.00 | 0.00 | 0.000 | 0.612", "0.25 | 0.30 | 0.032 | 0.350", "0.50 | 0.60 | 0.129 | 0.158", "0.75 | 0.91 | 0.290 | 0.040", "1.00 | 1.21 | 0.515 | 0.000", "1.47 | 1.78 | (1.066) | 0.148", "1.94 | 2.34 | – | 0.613", "2.40 | 2.90 | – | 1.415", "2.87 | 3.47 | – | 2.619"]}, "host_crystal": {"primitive_cell_Å": ["3.1071 0.0000 0.0000", "-1.5536 2.6908 0.0000", "0.0000 0.0000 4.9789"], "supercell_matrix": [[-4, 0, 0], [1, -2, 2], [2, 5, 0]], "nearest_image_Å": 12.4, "means_over_directions_in_r²SCAN": {"optical_permittivity": 4.24, "static_permittivity": 8.23, "mean_longitudinal_optical_phonon_meV": 113}, "masses_of_one_band_and_valley_in_HSE06": {"electron": {"density_of_states": 0.3, "harmonic_mean": 0.3}, "hole": {"density_of_states": 1.6, "harmonic_mean": 0.64}}}, "run_times": ["HSE06 relaxation and search for lower electronic states in our DFT code, 3 runs (160 atoms): 18 to 45 s each on one H100.", "HSE06 in our DFT code: both charges' relaxations, the points of both curves, and the searches for lower electronic states (160 atoms): 150 s on one H100.", "HSE06 relaxation of the perfect supercell, and band edges in the primitive cell, in our DFT code (160 atoms): 16 s on one H200.", "HSE06 electron–phonon couplings with the band edges in our DFT code (160 atoms): 92 s on one H100.", "DD-r²SCAN in our DFT code: both charges' relaxations, the points of both curves, and the searches for lower electronic states (160 atoms): 146 s on one H100.", "DD-r²SCAN relaxation of the perfect supercell, and band edges in the primitive cell, in our DFT code (160 atoms): 17 s on one H200.", "HISS in our DFT code: both charges' relaxations, the points of both curves, and the searches for lower electronic states (160 atoms): 183 s on one H100.", "HISS relaxation of the perfect supercell, and band edges in the primitive cell, in our DFT code (160 atoms): 34 s on one H200.", "r²SCAN in our DFT code: both charges' relaxations, the points of both curves, and the searches for lower electronic states (160 atoms): 432 s on 32 vCPUs (Intel Xeon 6975P-C).", "r²SCAN relaxation of the perfect supercell, and band edges in the primitive cell, in our DFT code (160 atoms): 12 s on one H200."]}